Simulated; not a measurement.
{"formula": "Ni2Ru4Pt3", "space_group": "C2/m", "property": "optical response and colour of a metal", "method": {"name": "r²SCAN", "program": "dft", "known_error": "In our tests on 21 metals, its reflectance near 633 nm missed the measured one by 4 percentage points in the median, but by 19 to 28 in copper, TiN and AuAl₂, and in an earlier test by 38 in VN."}, "notes": ["The spectrum is that of independent particles, without local fields or spin–orbit coupling. The free electrons' damping isn't calculated, but taken as 0.1 eV. The transitions between bands are smeared by 0.1 eV, and their lifetimes, which would smooth peaks and dips, are left out.", "A reflectance is a flat surface's at normal incidence, and the colour is that of its mirror reflection in daylight. They and ε are means over polarisations. The film is free-standing and has that mean ε, and the sunlight is AM1.5G. The sphere is far smaller than the wavelength, and a value for a range is a mean over photon energy.", "The lowest plasmon is taken as the first energy at which ε₁ rises through zero with an ε₂ under 2, or under 5 if that zero is sharp."], "values": {"unscreened_plasma_energy_of_free_electrons_eV": 4.08, "least_unscreened_plasma_energy_over_polarisations_eV": 3.11, "polarisation_of_plasmon_and_onset": "in the direction in which the crystal conducts best", "lowest_plasmon_eV": null, "interband_onset_eV": null, "reflectance_percent": {"450 nm": 76, "550 nm": 77, "633 nm": 78, "650 nm": 79}, "permittivity_at_633_nm": {"ε1": -31, "ε2": 42}, "interband_ε2": {"0.5 eV": 187, "0.75 eV": 146, "1 eV": 122, "1.25 eV": 96, "1.5 eV": 75, "2 eV": 40, "3 eV": 18, "5 eV": 5.7}, "plasmonic_quality_−ε1/ε2_at_633_nm": 0.74, "colour_CIELAB": {"L*": 90, "a*": 0, "b*": 1, "C*": 1}, "sunlight_absorbed_by_an_opaque_piece_percent": 22, "daylight_through_a_10_nm_film_percent": 8, "width_of_hyperbolic_range_eV": 0.0, "absorption_of_a_small_sphere_in_water_um2_per_um3": {"400 to 700 nm": 6.5, "700 to 1350 nm": 1.5}, "mean_interband_ε2_from_800_to_2500_nm": 121}, "structure": {"cell": {"a": 11.223, "b": 3.761, "c": 6.027, "beta": 107.33}, "sites": [["Ni", "4i", 0.2242, 0, 0.336], ["Ru", "4i", 0.1216, 0, 0.6772], ["Ru", "4i", 0.3269, 0, 0.0087], ["Pt", "2a", 0, 0, 0], ["Pt", "4i", 0.4392, 0, 0.6625]], "relaxed_in": "r²SCAN", "starting_structure": "a calculated one from the Alexandria database"}, "ground_state": {"method": "r²SCAN", "program": "dft", "energy_above_hull_meV_per_atom": 97, "magnetic_order": "none"}, "notes_on_the_results": {"notes": ["The free electrons' plasma energy is 4.08 eV (4.7 at 31° from a, 4.3 along b and 3.1 at 48° from c). The plasmon is given for light polarised in the direction in which the crystal conducts best. That polarisation's ε₁ first rises through zero at 9.01 eV, but with an ε₂ of 2.5 that is too damped to count as a plasmon. With such a loss a zero counts only if its width is under a fifth of its energy, and this one's width is 5.08 eV. That polarisation has no plasmon up to 24 eV.", "For light polarised in the direction in which the crystal conducts best, the ε₂ of the transitions between bands is already over 1 at 0.3 eV, the lowest energy that is looked at, so no onset is given.", "At 633 nm, depending on the polarisation, the reflectance runs from 77 to 79%, a contrast of 2 points.", "The absorption of a small sphere of it in water has no strong, clear peak between 0.5 and 5 eV, but rises to 71 μm² per μm³ by 5 eV. The sphere's plasmon needs ε₁ near −3.5 and a small ε₂.", "From 0.3 eV, the lowest energy that is looked at, to 0.93 eV, ε₁ is negative for one polarisation and positive for another. But to count as hyperbolic it has to be larger in size than ε₂ in both, and no such range is 0.05 eV wide. Within that stretch it comes nearest at 0.61 eV, where ε is −48 + 182i at 25° from a and 39 + 161i at 42° from c."]}, "run_times": {"this_property": ["r²SCAN single point with independent-particle optics (9 atoms, 525 k-points, 163 bands, k·p interpolation between the k-points): 4.3 min on 4 vCPUs (Intel Xeon)."]}}